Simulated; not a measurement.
{"formula": "Ta2WTe6", "space_group": "C2/m", "property": "relaxed structure and formation energy", "method": {"name": "r²SCAN+rVV10", "program": "dft", "known_error": "On layered crystals in our tests, it missed measured formation enthalpies by 0.08 eV per atom and volumes by 1.9% on average. Its competing phases and elements may have used any of our builds. Put on one zero, their energies agreed within 0.13 meV per atom in nine of ten, but about one magnetic run in fifty ended in another state."}, "notes": ["A learned potential took the relaxation's first steps, and DFT finished it. No distortion of lower symmetry was looked for, except any that an order of spins or orbitals brings, so the crystal may be unstable against one.", "The values with spin–orbit coupling rest on a further run, with no atom moved. All the others leave it out.", "The hull is built from a list of measured and predicted phases of these elements, in the same method. Most of those were relaxed by a learned potential and then loosely by DFT, which in a few left the potential's cell as it was.", "In our tests the cohesive energies of 22 transition metals missed by 0.4 eV per atom on average, and a compound carries its elements' errors in proportion.", "The states at the Fermi level are averaged over about 0.1 eV.", "A label such as Te1 counts that element's sites, in the structure's order.", "The formation energy is relative to bcc Ta, bcc W and trigonal Te.", "Our list of phases has no other structure of this formula, so none was compared."], "values": {"formation_energy_eV_per_atom": -0.292, "energy_above_hull_meV_per_atom": 31, "cohesive_energy_eV_per_atom": 4.75, "band_gap_eV": 0.0, "states_at_fermi_level_per_eV_per_atom": 0.24, "unenhanced_sommerfeld_coefficient_mJ_per_K2_per_mol_of_atoms": 0.58, "density_g_per_cm3": 9.13, "volume_Å3_per_atom": 26.51, "magnetic_order": "none", "formation_energy_with_spin_orbit_eV_per_atom": -0.283, "band_gap_with_spin_orbit_eV": 0.0, "states_at_fermi_level_with_spin_orbit_per_eV_per_atom": 0.24, "dimensions_of_bonding": 2, "is_polar": false, "nearest_neighbours_Å": {"Ta–Te": 2.64, "W–Te": 2.79}, "neighbours": {"Ta": "6 Te at 2.64 to 2.92 Å, 2 W at 3.23 Å and 2 Ta at 3.65 Å [TaTe₆ octahedron, uneven bonds, angles 76 to 112°]", "W": "6 Te (4 at 2.79 and 2 at 2.85 Å) and 4 Ta at 3.23 Å [WTe₆ octahedron, angles 76 to 104°]", "Te1": "2 Ta at 2.73 Å and 1 W at 2.85 Å", "Te2": "3 Ta (2 at 2.83 and 1 at 2.92 Å)", "Te3": "1 Ta at 2.64 Å and 2 W at 2.79 Å"}, "shortest_distances_of_other_pairs_Å": {"W–W": 3.65}, "lowest_mixture_of_other_formulas": [{"formula": "TaTe2", "space_group": "C2/m", "share_of_atoms": 0.667, "formation_energy_eV_per_atom": -0.428, "structure_is_from": "the Materials Project"}, {"formula": "WTe2", "space_group": "Pmn2_1", "share_of_atoms": 0.333, "formation_energy_eV_per_atom": -0.115, "structure_is_from": "the Materials Project"}], "energy_above_that_mixture_meV_per_atom": 31}, "structure": {"cell": {"a": 14.983, "b": 3.655, "c": 9.497, "beta": 113.43}, "sites": [["Ta", "4i", 0.3653, 0, 0.7135], ["W", "2a", 0, 0, 0], ["Te", "4i", 0.004, 0, 0.3029], ["Te", "4i", 0.292, 0, 0.3794], ["Te", "4i", 0.3561, 0, 0.9857]], "relaxed_in": "r²SCAN+rVV10", "before_relaxation": {"source": "a calculated one, made by putting other elements into a structure from the Materials Project or the Crystallography Open Database and relaxing it with the learned potential PET-OMat", "space_group": "C2/m", "cell": {"a": 16.823, "b": 3.635, "c": 9.921, "beta": 118.56}, "sites": [["Ta", "4i", 0.3609, 0, 0.7118], ["W", "2a", 0, 0, 0], ["Te", "4i", 0.0217, 0, 0.3046], ["Te", "4i", 0.2868, 0, 0.3769], ["Te", "4i", 0.3692, 0, 0.9874]]}}, "notes_on_the_results": {"notes": ["Through its 6 Te, Ta shares edges with 4 Ta and 2 W. Through its 6 Te, W shares edges with 4 Ta and 2 W.", "The strongest bonds, judged by their lengths, form layers, and the shortest contact between those is Te–Te at 3.77 Å.", "No lower state came from starting with parallel or opposed spins.", "It has no gap, as the valence and conduction bands overlap, by at least 0.28 eV.", "With spin–orbit coupling it has no gap, as the valence and conduction bands overlap by at least 0.19 eV. Without it there is none, as they overlap by at least 0.28 eV. The two overlaps come from different k-points, so a change in them needn't all be the coupling's."]}, "run_times": {"relaxation_and_ground_state": ["The learned potential PET-MAD, first guess at the structure, which DFT may not use (9 atoms): 11 s on 4 vCPUs (Intel Xeon).", "r²SCAN+rVV10 single point, 4 runs (9 atoms): from 12 s (144 k-points, light settings) to 16 s (60 k-points, spin-polarised) on 4 vCPUs (AMD EPYC), summing to 53 s.", "r²SCAN+rVV10 single point, 7 runs (spin-polarised, light settings): from 6 s (9 atoms, 144 k-points) to 26 s (18 atoms, 72 k-points) on 16 vCPUs (AMD EPYC), summing to 1.8 min.", "r²SCAN+rVV10 relaxation, 2 runs (9 atoms): 19 s (432 k-points, 4 steps) and 20 s (144 k-points, 8 steps) on 16 vCPUs (AMD EPYC).", "r²SCAN+rVV10 single point with band energies, 3 runs (9 atoms, 225 k-points): from 7 s (bands at 25 k-points) to 10 s (bands at 45 k-points) on 16 vCPUs (AMD EPYC), summing to 27 s.", "r²SCAN+rVV10 single point with density of states (9 atoms, 90 k-points, 720-point k-mesh for the density of states): 16 s on 16 vCPUs (AMD EPYC).", "r²SCAN+rVV10+SOC single point with density of states (9 atoms, 90 k-points, 720-point k-mesh for the density of states): 41 s on 16 vCPUs (AMD EPYC).", "r²SCAN+rVV10+SOC single point with band energies (9 atoms, 90 k-points, bands at 13 k-points): 14 s on 16 vCPUs (AMD EPYC).", "Together these used 70 vCPU-minutes."]}}